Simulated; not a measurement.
{"formula": "YCuAl2", "space_group": "Cmcm", "property": "relaxed structure and formation energy", "method": {"name": "r²SCAN", "program": "dft", "known_error": "On alloys and other crystals with few anions or none in our tests, it missed measured formation enthalpies by 0.05 eV per atom and volumes by 1.5% on average. Its competing phases and elements may have used any of our builds. Put on one zero, their energies agreed within 0.13 meV per atom in nine of ten, but about one magnetic run in fifty ended in another state."}, "notes": ["A learned potential took the relaxation's first steps, and DFT finished it. No distortion of lower symmetry was looked for, except any that an order of spins or orbitals brings, so the crystal may be unstable against one.", "The hull is built from a list of measured and predicted phases of these elements, in the same method. Most of those were relaxed by a learned potential and then loosely by DFT, which in a few left the potential's cell as it was.", "In our tests the cohesive energies of 22 transition metals missed by 0.4 eV per atom on average, and a compound carries its elements' errors in proportion.", "The states at the Fermi level are averaged over about 0.1 eV.", "A label such as Al1 counts that element's sites, in the structure's order.", "The formation energy is relative to hcp Y (ferromagnetic in r²SCAN, unlike the real metal; the moments lower that metal by about 40 meV per Y atom), fcc Cu and fcc Al."], "caution": "Some of these results are doubtful; see the notes after them.", "values": {"formation_energy_eV_per_atom": -0.492, "energy_above_hull_meV_per_atom": 27, "cohesive_energy_eV_per_atom": 4.29, "band_gap_eV": 0.0, "states_at_fermi_level_per_eV_per_atom": 0.49, "unenhanced_sommerfeld_coefficient_mJ_per_K2_per_mol_of_atoms": 1.15, "density_g_per_cm3": 4.53, "volume_Å3_per_atom": 18.9, "magnetic_order": "none", "dimensions_of_bonding": 3, "is_polar": false, "nearest_neighbours_Å": {"Cu–Al": 2.38, "Y–Cu": 3.13}, "neighbours": {"Y": "4 Cu at 3.13 Å and 10 Al at 3.16 to 3.32 Å", "Cu": "5 Al (1 at 2.38, 2 at 2.46 and 2 at 2.51 Å) and 4 Y at 3.13 Å", "Al1": "1 Cu at 2.38 Å, 2 Al at 2.52 Å and 6 Y (4 at 3.16 and 2 at 3.32 Å)", "Al2": "4 Cu (2 at 2.46 and 2 at 2.51 Å), 4 Al at 2.91 Å and 4 Y (2 at 3.22 and 2 at 3.29 Å) [distorted cuboctahedron]"}, "lowest_mixture_of_other_formulas": [{"formula": "Y2Cu5Al5", "space_group": "Pmmm", "share_of_atoms": 0.5, "formation_energy_eV_per_atom": -0.481, "structure_is_from": "Alexandria"}, {"formula": "YAl2", "space_group": "Fd-3m", "share_of_atoms": 0.375, "formation_energy_eV_per_atom": -0.581, "structure_is_from": "the Materials Project"}, {"formula": "YCuAl", "space_group": "P-62m", "share_of_atoms": 0.125, "formation_energy_eV_per_atom": -0.483, "structure_is_from": "the Materials Project"}], "energy_above_that_mixture_meV_per_atom": 27}, "structure": {"cell": {"a": 4.035, "b": 17.857, "c": 4.197}, "sites": [["Y", "4c", 0, 0.1086, 0.25], ["Cu", "4c", 0, 0.3277, 0.25], ["Al", "4c", 0, 0.461, 0.25], ["Al", "4c", 0, 0.7493, 0.25]], "relaxed_in": "r²SCAN", "before_relaxation": {"source": "a calculated one from the Alexandria database", "space_group": "Cmcm", "cell": {"a": 3.859, "b": 18.563, "c": 4.251}, "sites": [["Y", "4c", 0, 0.1071, 0.25], ["Cu", "4c", 0, 0.3315, 0.25], ["Al", "4c", 0, 0.4628, 0.25], ["Al", "4c", 0, 0.7473, 0.25]]}}, "notes_on_the_results": {"notes": ["Another structure of this formula, one from Alexandria in space group R-3m, lies 8 meV per atom below the crystal. That structure has a formation energy of −0.500 eV per atom and 17.9 Å³ per atom, and is listed with 12 atoms in its primitive cell. On its own mesh of k-points, that structure's gap is zero in r²SCAN.", "No lower state came from starting with parallel or opposed spins."]}, "run_times": {"relaxation_and_ground_state": ["The learned potential PET-MAD, first guess at the structure, which DFT may not use (8 atoms): 12 s on 4 vCPUs (Intel Xeon).", "r²SCAN single point, 9 runs (8 atoms): from 8 s (240 k-points, light settings) to 18 s (200 k-points, spin-polarised, light settings) on 4 vCPUs (AMD EPYC), summing to 2.0 min.", "r²SCAN single point, 4 runs (16 atoms, spin-polarised, light settings): from 14 s (100 k-points) to 20 s (144 k-points) on 16 vCPUs (AMD EPYC), summing to 64 s.", "r²SCAN relaxation (8 atoms, 270 k-points, 5 steps): 8 s on 16 vCPUs (AMD EPYC).", "r²SCAN single point with band energies (8 atoms, 320 k-points, bands at 254 k-points): 7 s on 16 vCPUs (AMD EPYC).", "Together these used 30 vCPU-minutes."]}}